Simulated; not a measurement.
{"formula": "SbOF", "space_group": "Pnma", "property": "point defect", "of": {"defect": "F vacancy"}, "method": {"name": "r²SCAN+rVV10 supercell at one k-point, searched from several starting structures in PBEsol, corrected for its size, and set against HSE06's band edges", "program": "VASP 6.6.1, with our DFT code for the band edges and the permittivity, and pydefect 0.10.1 for the correction", "known_error": "Seven anion vacancies' levels were 0.6 eV from measured ones on average; formation energies were 0.5 eV off for Schottky and Frenkel pairs, nearly all in halides, and a like calculation of neutral oxygen vacancies was 0.8 eV off."}, "notes": ["Charges from +1 to −3 were calculated, in a supercell of 48 atoms whose images lie 9.8 Å apart. There, at one mean-value k-point, away from Γ, VASP relaxed eight defect structures with PBEsol, and then, with r²SCAN+rVV10, the best at each charge that the defect held. A relaxation stops, often at its first step in the second functional, once it is predicted to gain under 4 meV more in the first or 8 meV in the second, and that gain is counted. One that runs out of steps may have up to 50 meV left. The size correction (after Kumagai and Oba) uses a static permittivity of 7 to 44 by axis.", "The remaining notes are on the crystal's structure and ground state.", "The gap in r²SCAN+rVV10 is typically 20 to 30% too narrow, by our tests."], "caution": "Some of these results are doubtful; see the notes after them.", "structure": {"cell": {"a": 8.861, "b": 4.074, "c": 5.36}, "sites": [["Sb", "4c", 0.0718, 0.25, 0.2188], ["O", "4c", 0.4426, 0.25, 0.5891], ["F", "4c", 0.2666, 0.25, 0.0428]], "relaxed_in": "r²SCAN+rVV10", "starting_structure": "a measured one from the Crystallography Open Database"}, "values": {"stable_charges": null, "transition_levels": null, "formation_energy_with_fermi_level_at_valence_band_top_eV": null, "formation_energy_with_fermi_level_in_mid_gap_eV": null}, "ground_state": {"method": "r²SCAN+rVV10", "program": "our DFT code", "energy_above_hull_meV_per_atom": 0, "magnetic_order": "none"}, "notes_on_the_results": {"notes": ["The band edges are HSE06's, by our DFT code, 4.2 eV apart. Aligned by the mean electrostatic potential, HSE06's valence-band top lies 0.38 eV below r²SCAN+rVV10's, and its conduction-band bottom 0.31 eV above r²SCAN+rVV10's, whose gap is 3.50 eV with the supercell's settings. These values leave out spin–orbit coupling, which narrows the ground state's gap by 0.03 eV. Unless it is said below, a deep level stays put while those edges move, so its depth changes by that edge's shift.", "The defect's levels aren't settled, since at a charge of −3 the whole cell rearranged. Started from the same rearrangement, the perfect supercell gains nothing that matters in PBEsol, so the rearrangement is the defect's own, and reaches too far for this cell.", "The study goes on without counting those runs of the defect, so none of the numbers below is settled. That leaves no calculated state at a charge of −3, though one there may be stable. It may lie far lower, so any formation energy below may be far too high, and any charge beyond those that were calculated is a guess. As the Fermi level rises through the gap, the defect's charge goes from +1 to 0, then −1. (+1/0) lies 1.84 eV above the valence-band top and 2.35 eV below the conduction-band bottom. (0/−1) lies 2.64 eV above the valence-band top and 1.55 eV below the conduction-band bottom. A missing state could only deepen the donor level.", "At a charge of +1, its nearest Sb (at first 1.97 Å away) moves about 0.5 Å outwards. At a charge of 0, with one unpaired electron and 66% of the atoms' spin on one Sb, its nearest Sb (at first 1.97 Å away) moves about 0.4 Å inwards. At a charge of −1, its nearest Sb (at first 1.97 Å away) moves about 0.5 Å inwards.", "Formation energy, not settled: 1.04 eV with the Fermi level in mid-gap (−0.79 eV at the valence-band top and −0.50 eV at the conduction-band bottom), under the conditions of growth that favour the defect most, with a chemical potential, counted from the element at 0 K, of −3.42 eV for F, in equilibrium with elemental Sb and solid Sb₂O₃ from the Materials Project. Under the conditions that favour it least, it costs 0.25 eV more. Where the energy is below zero, the defect would form until it had moved the Fermi level.", "At a charge of +1 the defect can capture an electron from the conduction-band bottom, which frees 2.35 eV. Its luminescence isn't settled, since its levels aren't, so these numbers are only for information. The atoms then move, by 10.6 amu^½ Å in mass-weighted distance, and give 1.63 eV to phonons, so the emission peaks at 0.72 eV. Of that relaxation, 0.33 eV is the correction for the cell's size, mostly for the ions' polarisation beyond it. The motion and its forces are only those within the cell. By the forces that set off that motion, the phonons' mean energy is 28 meV, and so the Huang–Rhys factor is 59. That makes the band 0.50 eV wide at half its height in the cold, and 0.72 eV at 300 K. The two states' parabolas cross 0.08 eV up, which is the classical barrier to capture without light. Any error in HSE06's gap passes into these energies.", "At a charge of −3 at least one starting structure didn't settle, or rearranged the whole cell, and is left out.", "These further numbers aren't settled. A state at a charge of −3 isn't counted, since the whole cell rearranged. If it is counted, then by r²SCAN+rVV10's own states, at +1, 0, −1, −2 and −3, (−1/−3) lies 1.09 eV below the conduction-band bottom."]}, "run_times": {"this_property": ["Our DFT code, r²SCAN single point, 2 runs (12 atoms): 7 s (48 k-points) and 9 s (180 k-points) on 4 vCPUs (AMD EPYC).", "Our DFT code, r²SCAN single point with band energies, 4 runs (12 atoms): from 9 s (48 k-points, bands at 6 k-points) to 19 s (48 k-points, bands at 84 k-points) on 4 vCPUs (AMD EPYC), summing to 52 s.", "Our DFT code, HSE06 single point with band energies (12 atoms, 32 k-points, bands at 3 k-points): 36 s on 16 vCPUs (AMD EPYC).", "Our DFT code, r²SCAN DFPT Γ-point phonons, permittivity and Born charges with their ground state (12 atoms, 48 k-points, further k-points of its own for the field's response): 24 s on 16 vCPUs (AMD EPYC).", "pydefect, finite-size charge corrections, 10 runs: 2 to 3 s each on 4 vCPUs, summing to 23 s.", "Its runs, timed or not, include those on the perfect crystal, and any on an element, but not those behind its hull of competing phases."]}}